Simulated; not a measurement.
{"formula": "BaPb2BrF5", "space_group": "P4/nmm", "property": "large polarons", "method": {"name": "r²SCAN, by Fröhlich's model and Feynman's solution of it, from the band masses, the Born charges and the vibrations at Γ", "program": "dft", "known_error": "In our tests on six simple semiconductors and halides, the electrons' coupling lay within 20% of the value that follows from measurements in five (listed by Devreese, arXiv:cond-mat/0004497) and was half of it in CuCl (whose measured phonon we took from memory), and holes, edges of d or f bands and compounds of Pb, Bi or Po weren't tested."}, "notes": ["Spin–orbit coupling is left out. Where an edge is made of the levels of Pb or Br, other than s levels, it can change that carrier's mass severalfold, and the other values change with the mass.", "Masses are in electron masses, at the polar phonons' energy from each band edge, and α is the Fröhlich coupling. The model leaves out short-range forces, which can trap a carrier whatever its α.", "Here k is in the reciprocal vectors of the cell that is given.", "The remaining notes are on the crystal's structure and ground state.", "Without spin–orbit coupling, the gap in r²SCAN of a halide of Tl or Pb is typically about 10% too narrow.", "With spin–orbit coupling a gap in r²SCAN is usually too narrow, so it needn't be nearer the real one than the gap without."], "values": {"electron_frohlich_coupling": 3.65, "electron_polaron_binding_meV": 119, "electron_polaron_mass_m_e": 1.2, "hole_frohlich_coupling": 7.44, "hole_polaron_binding_meV": null, "hole_polaron_mass_m_e": null, "mean_longitudinal_polar_phonon_meV": 31}, "structure": {"origin_choice": 2, "cell": {"a": 5.954, "c": 9.731}, "sites": [["Ba", "2a", 0.75, 0.25, 0], ["Pb", "2c", 0.25, 0.25, 0.2752], ["Pb", "2c", 0.25, 0.25, 0.6795], ["Br", "2b", 0.75, 0.25, 0.5], ["F", "2c", 0.25, 0.25, 0.0387], ["F", "8j", 0.0156, 0.0156, 0.8137]], "relaxed_in": "r²SCAN", "starting_structure": "a calculated one from the Materials Project"}, "ground_state": {"method": "r²SCAN", "program": "dft", "energy_above_hull_meV_per_atom": 0, "magnetic_order": "none"}, "notes_on_the_results": {"notes": ["ε∞ is 3.53 and ε₀ is 22.1, and 1/ε∞ − 1/ε₀, as a mean over directions, is 0.237. The longitudinal polar modes that screen most lie between 10 and 45 meV. One mean stands for them only roughly.", "Electrons, at Γ: the conductivity mass is 0.50, and α uses ⟨√m⟩² = 0.50. Summed over the polar modes, α is 3.65, and with a mean phonon of 31 meV the length √(ħ/2mω) is 15.7 Å. The polaron is bound by 119 meV, and its mass is 1.2.", "Holes, at A: the conductivity mass is 1.9, and α uses ⟨√m⟩² = 2.1, over 2 bands. Summed over the polar modes, α is 7.44, and with a mean phonon of 31 meV the length √(ħ/2mω) is 7.7 Å. The polaron is bound by 271 meV, and its mass is 73. With the band's anisotropy, the coupling adds to the polaron's mass, to first order, as α = 9.50 would in a round band. The bands' mixing, which is left out, would make the polaron heavier. By direction and band, the masses run from about 1.1 to 20 or more, so one mass stands for them only roughly. The polaron's binding and mass count as no value, since so strongly coupled a carrier may well trap itself and hop, which a large polaron's model doesn't describe. Another valley at a point near k = (0.47, 0.03, 0.06), 0.09 eV further from the gap, is left out.", "Each band within 0.12 eV of an edge is calculated out to 0.4 Å⁻¹ from it, and interpolated smoothly between the calculated directions. The conductivity mass is from the carriers' mean squared speed in those bands, by Boltzmann's weights. Their kT is set to two fifths of the phonons' energy, so that a parabolic band's current would be carried at that energy.", "For the coupling and the range of masses, a band is taken as a parabola in each direction, which understates α and the polaron's mass where it flattens further out. Where it doesn't reach the phonons' energy, the parabola is fitted where it comes nearest to that, and is rough. In the coupling, a split-off band counts by its Boltzmann factor at 300 K, or is left out if it's over 0.04 eV away and flat in some direction. A polaron's mass is the conductivity mass times the factor that Feynman's whole solution gives for the ellipsoid that best fits its band."]}, "run_times": {"this_property": ["r²SCAN DFPT Γ-point phonons, permittivity and Born charges with their ground state (18 atoms, 36 k-points, further k-points of its own for the field's response): 43 s on 16 vCPUs (AMD EPYC).", "r²SCAN single point with band energies, 2 runs (18 atoms, 36 k-points, bands at 49 k-points): 12 to 13 s each on 16 vCPUs (AMD EPYC).", "r²SCAN single point with band energies, 3 runs (18 atoms, 36 k-points): from 11 s (bands at 5 k-points) to 16 s (bands at 11 k-points) on 4 vCPUs (AMD EPYC), summing to 41 s.", "Together these used 21 vCPU-minutes."]}}